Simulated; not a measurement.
{"formula": "TaMnCo", "space_group": "Imma", "property": "magnetic moments under pressure", "method": {"name": "r²SCAN, from cells of slightly less and more volume with the shape and atoms relaxed, at 0 K", "program": "dft", "known_error": "In our tests of r²SCAN on three strongly magnetic metals, the net moment's fall with pressure was within 12% of the measured one in two of them, but three times too small in YFe₂, and in 29 crystals whose d ln m/d ln V was 1 or more, another meta-GGA found no magnetic order in half, and typically differed by a factor of two in the rest."}, "notes": ["r²SCAN can give V, Cr or Mn moments that are too large, or that the real metal lacks, and may then make it far too soft. In one test, on ten metals in which a third or more of the atoms were of those elements and had at least 1 μB, three bulk moduli were 24 to 43% below the measured ones, and the rest within 18%.", "The values leave out spin–orbit coupling.", "The remaining notes are on the crystal's structure and ground state.", "r²SCAN puts the magnetic metals Cr, Fe and Co too low in energy beside many of their compounds, so one that has been made can seem unstable, most of all where that element is among its competing phases.", "r²SCAN can give a metal moments that are too large, or that the real one lacks, and can choose the wrong order."], "caution": "Some of these results are doubtful; see the notes after them.", "values": {"log_moment_slope_with_log_volume": 1.91, "hydrostatic_bulk_modulus_GPa": 186}, "structure": {"cell": {"a": 4.947, "b": 4.843, "c": 6.721}, "sites": [["Ta", "4e", 0, 0.25, 0.6296], ["Mn", "4c", 0.25, 0.25, 0.25], ["Co", "4a", 0, 0, 0]], "relaxed_in": "r²SCAN", "starting_structure": "a calculated one from the Alexandria database"}, "ground_state": {"method": "r²SCAN", "program": "dft", "energy_above_hull_meV_per_atom": 96, "magnetic_order": "ferromagnetic"}, "notes_on_the_results": {"notes": ["With 2% less and more volume (steps of 0.02 in ln V), and the shape and atoms relaxed, in the same magnetic order, the pressure changes by +3.99 and −3.45 GPa, which is a bulk modulus of 186 GPa. Each 1% of volume changes a by 0.45%, b by 0.29% and c by 0.26%.", "The integral of the spin density's size, which is 1.61 μB per atom, changes by −3.63% when squeezed and by +4.01% when stretched, so d ln m/d ln V is 1.91. The net moment changes by −0.061 and +0.072 μB per formula unit.", "Its elastic constants didn't settle whether the structure is mechanically stable, and these results are for it with its symmetry kept."]}, "run_times": {"this_property": ["r²SCAN relaxation in a fixed cell, 6 runs (6 atoms, 10×10×10 k-mesh, spin-polarised, 3 steps): 15 to 37 s each on 16 vCPUs, summing to 2.2 min."]}}